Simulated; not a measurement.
{"formula": "CdZnAsCl", "space_group": "R3m", "property": "relaxed structure and formation energy", "method": {"name": "r²SCAN+rVV10", "program": "dft"}, "notes": ["A learned potential took the relaxation's first steps, and DFT finished it. No distortion of lower symmetry was looked for, except any that an order of spins or orbitals brings, so the crystal may be unstable against one.", "The hull is built from a list of measured and predicted phases of these elements, in the same method. Most of those were relaxed by a learned potential and then loosely by DFT, which in a few left the potential's cell as it was.", "The formation energy is relative to hcp Cd, hcp Zn, grey As and Cl₂ molecules.", "Our list of phases has no other structure of this formula, so none was compared."], "caution": "Some of these results are doubtful; see the notes after them.", "structure": {"cell": {"a": 4.13, "c": 20.701}, "sites": [["Cd", "3a", 0, 0, 0], ["Zn", "3a", 0, 0, 0.4604], ["As", "3a", 0, 0, 0.122], ["Cl", "3a", 0, 0, 0.6054]], "relaxed_in": "r²SCAN+rVV10", "before_relaxation": {"source": "a calculated one from the Alexandria database", "space_group": "R3m", "cell": {"a": 4.205, "c": 21.7}, "sites": [["Cd", "3a", 0, 0, 0], ["Zn", "3a", 0, 0, 0.4558], ["As", "3a", 0, 0, 0.1183], ["Cl", "3a", 0, 0, 0.6073]]}}, "values": {"formation_energy_eV_per_atom": -0.565, "energy_above_hull_meV_per_atom": 85, "cohesive_energy_eV_per_atom": 2.41, "band_gap_eV": 0.0, "states_at_fermi_level_per_eV_per_atom": 0.06, "unenhanced_sommerfeld_coefficient_mJ_per_K2_per_mol_of_atoms": 0.15, "density_g_per_cm3": 4.69, "volume_Å3_per_atom": 25.48, "magnetic_order": "none", "dimensions_of_bonding": 3, "is_polar": true, "nearest_neighbours_Å": {"Zn–As": 2.39, "Cd–As": 2.52, "Cd–Cl": 2.7}, "neighbours": {"Cd": "1 As at 2.52 Å and 3 Cl at 2.70 Å [CdAsCl₃ tetrahedron, angles 100 to 118°]", "Zn": "3 As at 2.39 Å and 1 Cl at 3.00 Å [ZnAs₃ trigonal plane]", "As": "3 Zn at 2.39 Å and 1 Cd at 2.52 Å", "Cl": "3 Cd at 2.70 Å and 1 Zn at 3.00 Å"}, "shortest_distances_of_other_pairs_Å": {"Cd–Zn": 3.55}, "lowest_mixture_of_other_formulas": [{"formula": "Zn3As2", "space_group": "I4_1/acd", "share_of_atoms": 0.417, "formation_energy_eV_per_atom": -0.199, "structure_is_from": "the Materials Project"}, {"formula": "CdCl2", "space_group": "R-3m", "share_of_atoms": 0.375, "formation_energy_eV_per_atom": -1.429, "structure_is_from": "the Materials Project"}, {"formula": "Cd3As2", "space_group": "I4_1/acd", "share_of_atoms": 0.208, "formation_energy_eV_per_atom": -0.152, "structure_is_from": "the Materials Project"}], "energy_above_that_mixture_meV_per_atom": 85}, "notes_on_the_results": {"notes": ["The states at the Fermi level are averaged over about 0.1 eV. Its bands overlap so little that this average may be what gives it most of them, so they and the Sommerfeld coefficient are only rough.", "Through its 1 As and 3 Cl, Cd shares corners with 6 Cd (Cd–Cl–Cd 100°) and 6 Zn. Through its 3 As and 1 Cl, Zn shares corners with 6 Cd and 6 Zn (Zn–As–Zn 120°).", "The crystal's strongest bonds, judged by their lengths, formed layers before its relaxation, and now form a three-dimensional network. A bond that joins them, Zn–Cl, has shortened from 3.29 to 3.00 Å.", "No lower state came from starting with parallel spins.", "It has no gap, as the valence and conduction bands overlap, by at least 0.07 eV.", "Its bands, in r²SCAN+rVV10, touch or overlap only slightly, and that functional can close a real gap."], "on_the_method": {"known_error": "On compounds with a large volume per atom in our tests, it missed measured formation enthalpies by 0.06 eV per atom and volumes by 1.7% on average. Its competing phases and elements may have used any of our builds. Put on one zero, their energies agreed within 0.13 meV per atom in nine of ten, but about one magnetic run in fifty ended in another state."}}, "run_times": {"relaxation_and_ground_state": ["The learned potential PET-MAD, first guess at the structure, which DFT may not use (4 atoms): 7 s on 4 vCPUs (AMD EPYC).", "r²SCAN+rVV10 single point, 4 runs (4 atoms): from 7 s (108 k-points, spin-polarised) to 11 s (392 k-points, light settings) on 4 vCPUs (Intel Xeon), summing to 37 s.", "r²SCAN+rVV10 relaxation (4 atoms, 392 k-points, 8 steps): 21 s on 4 vCPUs (Intel Xeon).", "r²SCAN+rVV10 relaxation (4 atoms, 2,048 k-points, 4 steps): 18 s on 16 vCPUs (Intel Xeon).", "r²SCAN+rVV10 single point with band energies, 3 runs (4 atoms, 500 k-points): from 10 s (bands at 39 k-points) to 15 s (bands at 31 k-points) on 4 vCPUs (Intel Xeon), summing to 38 s.", "r²SCAN+rVV10 single point with band energies (4 atoms, 500 k-points, bands at 740 k-points): 12 s on 16 vCPUs (Intel Xeon).", "Together these used 15 vCPU-minutes."]}}